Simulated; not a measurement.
{"formula": "Y4CBiSb", "space_group": "Cmcm", "property": "Bader charges", "method": {"name": "r²SCAN+rVV10, with Bader's analysis of the density", "program": "our DFT code", "known_error": "In our tests on over 100 crystals, our DFT code's and VASP's mean charges of an element differed by 0.01 e in the median, and by about 0.3 e at most, in perchlorates, where our DFT code's match a calculation with all the electrons."}, "notes": ["Sites are numbered by element in the order of the structure's list, and are given only where an element's atoms differ by 0.05 e or more.", "A Bader charge is not an oxidation state: in a salt it's usually smaller, and in an alloy it also counts how the atoms share the space.", "Our own script averages the atoms' charges, and gives any maximum of the density on a bond between two like atoms of a non-metal or metalloid to those atoms.", "Electrons between the atoms, as in an electride, count as an atom's unless the density has a maximum there.", "The values leave out spin–orbit coupling.", "The remaining notes are on the crystal's structure and ground state.", "r²SCAN+rVV10 can give a metal moments that are too large, or that the real one lacks, and can choose the wrong order."], "values": {"mean_charges_e": {"Y": 1.58, "C": -2.32, "Bi": -1.94, "Sb": -2.04}, "charges_of_unlike_sites_e": {"Y1": 1.61, "Y2": 1.59, "Y3": 1.55}, "mean_basin_volumes_Å3": {"Y": 17.4, "C": 18.0, "Bi": 47.1, "Sb": 46.5}}, "structure": {"cell": {"a": 6.759, "b": 15.849, "c": 6.76}, "sites": [["Y", "4c", 0, 0.0906, 0.25], ["Y", "4c", 0, 0.4065, 0.25], ["Y", "8d", 0.25, 0.25, 0], ["C", "4c", 0, 0.2493, 0.25], ["Bi", "4c", 0, 0.6056, 0.25], ["Sb", "4c", 0, 0.8913, 0.25]], "relaxed_in": "r²SCAN+rVV10", "starting_structure": "a calculated one from the Alexandria database"}, "ground_state": {"method": "r²SCAN+rVV10", "program": "our DFT code", "energy_above_hull_meV_per_atom": 27, "magnetic_order": "ferromagnetic", "kind_of_order_is_decided_in_this_method": false}, "run_times": {"this_property": ["Our DFT code, r²SCAN+rVV10 single point with Bader charges (14 atoms, 256 k-points, spin-polarised): 3.2 min on 16 vCPUs (AMD EPYC)."]}}